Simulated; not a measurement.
{"formula": "Y0.375Gd0.625TiO3", "space_group": "Pnma", "property": "random alloy", "of": {"alloy": "Y1-xGdxTiO3", "x": 0.625}, "method": {"name": "r²SCAN+U (U = 1.4 eV on Ti) on a special quasirandom cell of 80 atoms, at 0 K and without the entropy of mixing; the gap is HSE06's without spin–orbit coupling, from that cell's highest filled level to its lowest empty one", "program": "The DFT code, and icet 4.0 for the arrangement", "known_error": "In our tests on seven magnetic oxides of Ti or V, HSE06's gap was 0.9 to 2.2 eV wider than the measured one."}, "notes": ["The gap is that of one small arrangement, whose outermost levels may lie on a few atoms, so it can differ in a larger cell.", "HSE06 can hold up the moments of an open d shell, and open a false gap in a compound that is really a metal, or make a real gap far too wide.", "r²SCAN+U can choose the wrong magnetic order for an end member, or give one to a crystal that really has none.", "The distances are means over each shared site's 8 nearest atoms."], "caution": "Some of these results are doubtful; see the notes after them.", "structure": {"cell": {"a": 5.742, "b": 7.638, "c": 5.367}, "sites": [[{"Y": 0.375, "Gd": 0.625}, "4c", 0.074, 0.25, 0.4772], ["Ti", "4a", 0, 0, 0], ["O", "4c", 0.4608, 0.25, 0.6193], ["O", "8d", 0.1912, 0.5565, 0.692]], "relaxed_in": "r²SCAN+U", "starting_structure": "one between the relaxed YTiO3 and GdTiO3, both begun in the structure of YTiO3, which is a measured one from the Crystallography Open Database"}, "values": {"band_gap_eV": 2.1, "mixing_energy_meV_per_atom": 0.5, "interaction_parameter_eV_per_shared_site": 0.012, "formation_energy_eV_per_atom": -3.566, "net_spin_moment_μB_per_atom": 0.68, "mean_sizes_of_spin_moments_in_atomic_spheres_μB": {"Gd": 6.82, "Ti": 0.67}, "density_g_per_cm3": 6.42, "volume_Å3_per_atom": 11.77, "volume_above_vegards_law_percent": 0.0, "mean_nearest_neighbour_distances_Å": {"Y–O": 2.44, "Gd–O": 2.47}}, "ground_state": {"method": "r²SCAN+U", "program": "dft", "energy_above_hull_meV_per_atom": 1}, "notes_on_the_results": {"notes": ["The cell's spins were started in the ferrimagnetic order that was found for GdTiO3, but any on Y as they lie in YTiO3, with its ions' orbitals filled as in the end members. No other start was tried, so a lower state may exist, and a real alloy's spins may be disordered. The mixing energy is taken from each end member's own lowest state, which for YTiO3 is ferromagnetic.", "Of its spins, 16 of the 16 on Ti ended against the net moment, and none had turned over.", "A U can give moments to a compound with one d electron that really has none, as it does the metal SrVO₃, and VO₂, whose ions really pair. An end member here has similarly small moments, so the alloy's values may share that doubt.", "The structure is the supercell's average, in YTiO3's symmetry, and the atoms lie up to 0.04 Å from its sites. A learned potential took the relaxation's first steps, and DFT finished it.", "The formation energy is relative to ferromagnetic hcp Gd, hcp Y (ferromagnetic in r²SCAN, unlike the real metal; the moments lower that metal by about 40 meV per Y atom), Ti's fitted energy and O₂'s fitted energy."]}, "run_times": {"this_property": ["r²SCAN+U single point, 13 runs (spin-polarised): from 8 s (20 atoms, 36 k-points) to 36 s (20 atoms, 180 k-points) on 16 vCPUs, summing to 4.3 min.", "r²SCAN+U single point, 18 runs: from 7 s (20 atoms, 24 k-points, spin-polarised, light settings) to 7.1 min (40 atoms, 100 k-points, spin-polarised) on 4 vCPUs, summing to 15 min.", "r²SCAN+U search for the lowest filling of the orbitals, 4 runs (20 atoms, 18 k-points, spin-polarised, light settings): 13 s to 2.2 min each on 4 vCPUs, summing to 4.0 min.", "r²SCAN+U relaxation (20 atoms, 90 k-points, spin-polarised, 8 steps): 5 s on one H100 GPU.", "r²SCAN+U single point with band energies, 2 runs (20 atoms, 200 k-points, spin-polarised): 33 s (bands at 15 k-points) and 73 s (bands at 72 k-points) on 4 vCPUs.", "r²SCAN+U single point with band energies (20 atoms, 200 k-points, bands at 10 k-points, spin-polarised): 16 s on 16 vCPUs (Intel Xeon).", "The learned potential PET-OMat, first guess at the structure, which DFT may not use (20 atoms): 11 s on 4 vCPUs (AMD EPYC).", "r²SCAN+U single point, 26 runs (20 atoms, spin-polarised): from 13 s to 34 s (both of those: 36 k-points, light settings) on 4 vCPUs, summing to 9.7 min.", "r²SCAN+U single point, 20 runs (spin-polarised): from 9 s (20 atoms, 36 k-points, light settings) to 4.5 min (80 atoms, 48 k-points) on 16 vCPUs (AMD EPYC), summing to 8.9 min.", "r²SCAN+U relaxation, 3 runs (spin-polarised): from 14 s (20 atoms, 36 k-points, 6 steps) to 6.6 min (80 atoms, 3×3×3 k-mesh, 6 steps) on 16 vCPUs (AMD EPYC), summing to 7.3 min.", "r²SCAN+U single point with band energies, 5 runs (spin-polarised): from 14 s (20 atoms, 180 k-points, bands at 10 k-points) to 8.0 min (80 atoms, 48 k-points, bands at 36 k-points) on 16 vCPUs (AMD EPYC), summing to 17 min.", "The learned potential PET-OMat, relaxations of the shaken end members, with the choice of their supercell (80 atoms): 48 s on 4 vCPUs (AMD EPYC).", "icet and the learned potential PET-OMat, search for a special quasirandom structure, and its relaxation to start DFT from (80 atoms): 42 s on 4 vCPUs (AMD EPYC).", "HSE06 single point with band energies (80 atoms, 8 k-points, bands at 2 k-points, spin-polarised): 5.4 min on 32 vCPUs (AMD EPYC).", "Together these used 15 vCPU-hours and 5 s of an H100.", "Its runs, timed or not, include those on its pure end members."]}}